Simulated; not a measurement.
{"formula": "Na3Mn2PuO6", "space_group": "C2/m", "property": "relaxed structure and formation energy", "method": {"name": "r²SCAN+U (U = 1.7 eV on Mn)", "program": "dft", "known_error": "On oxides and halides with a U in our tests, it missed measured formation enthalpies by 0.03 eV per atom and volumes by 1% on average."}, "notes": ["A learned potential took the relaxation's first steps, and DFT finished it. No distortion of lower symmetry was looked for, except any that an order of spins or orbitals brings, so the crystal may be unstable against one.", "The values with spin–orbit coupling rest on a further run, with no atom moved and the spins started along c. All the others leave it out. With Pa to Cm we haven't tested the coupling's effect on the formation energy against measurement, and it can differ much between functionals and between programs.", "The hull is built from a list of measured and predicted phases of these elements, in the same method. Most of those were relaxed by a learned potential and then loosely by DFT, which in a few left the potential's cell as it was.", "The energies of the metals with a U, and of O₂, F₂ and Cl₂, each have a shift that is fitted to measured formation enthalpies.", "The density takes Pu's mass number as 244.", "A label such as Na1 counts that element's sites, in the structure's order.", "The formation energy is relative to bcc Na, Mn's fitted energy, distorted δ-Pu (not its usual form, antiferromagnetic in r²SCAN, unlike the real metal) and O₂'s fitted energy.", "Our list of phases has no other structure of this formula, so none was compared.", "A partly filled 5f shell has several states in r²SCAN, and a calculation can end in one that is up to 0.1 eV per atom above the lowest, with another gap and another ranking of the magnetic orders.", "The moments on plutonium are the spins alone, without the orbital moment, which opposes the spin and is usually as large or larger. The real moments on plutonium, and their order, may be quite different, or they may vanish.", "Plutonium has no stable isotope, so this crystal is radioactive.", "Its gap is called direct or indirect in the zone of the magnetic cell, which is twice as large as the crystal's primitive cell and folds its bands. r²SCAN puts the filled 5f levels of plutonium too high and the empty ones too low, so the real gap may be much wider than r²SCAN's, as it was by 1.5 to 2 eV in our tests of three dioxides.", "r²SCAN+U can choose the wrong magnetic order, or give one to a crystal that really has none."], "values": {"formation_energy_eV_per_atom": -2.319, "energy_above_hull_meV_per_atom": 29, "band_gap_eV": 0.79, "gap_is_direct": false, "least_direct_gap_eV": 0.8, "density_g_per_cm3": 5.84, "volume_Å3_per_atom": 12.29, "magnetic_order": "antiferromagnetic", "kind_of_order_is_decided_in_this_method": true, "net_moment_μB_per_formula_unit": 0.0, "formation_energy_with_spin_orbit_eV_per_atom": -2.347, "band_gap_with_spin_orbit_eV": 0.84, "dimensions_of_bonding": 3, "is_polar": false, "nearest_neighbours_Å": {"Pu–O": 2.15, "Mn–O": 2.22, "Na–O": 2.4}, "neighbours": {"Na1": "6 O (4 at 2.41 and 2 at 2.46 Å) [NaO₆ octahedron, angles 81 to 99°]", "Na2": "6 O (2 at 2.40, 2 at 2.41 and 2 at 2.46 Å) [NaO₆ octahedron, angles 80 to 98°]", "Mn": "6 O (2 at 2.22 and 4 at 2.23 Å) [MnO₆ octahedron, angles 84 to 95°]", "Pu": "6 O (2 at 2.15 and 4 at 2.16 Å) [PuO₆ octahedron, angles 87 to 93°]", "O1": "1 Pu at 2.15 Å, 2 Mn at 2.23 Å and 3 Na at 2.46 Å", "O2": "1 Pu at 2.16 Å, 2 Mn at 2.22 and 2.23 Å and 3 Na (1 at 2.40 and 2 at 2.41 Å)"}, "shortest_distances_of_other_pairs_Å": {"Na–Na": 3.14, "Mn–Mn": 3.22, "Mn–Pu": 3.22, "Na–Mn": 3.26, "Na–Pu": 3.31}, "lowest_mixture_of_other_formulas": [{"formula": "Na2PuO3", "space_group": "C2/c", "share_of_atoms": 0.5, "formation_energy_eV_per_atom": -2.672, "structure_is_by_analogy": true}, {"formula": "NaMnO2", "space_group": "Pmmn", "share_of_atoms": 0.333, "formation_energy_eV_per_atom": -2.05, "structure_is_from": "the Materials Project"}, {"formula": "MnO", "space_group": "Fm-3m", "share_of_atoms": 0.167, "formation_energy_eV_per_atom": -1.97, "structure_is_from": "the Materials Project"}], "energy_above_that_mixture_meV_per_atom": 29}, "structure": {"cell": {"a": 5.585, "b": 9.678, "c": 5.757, "beta": 108.6}, "sites": [["Na", "2a", 0, 0, 0], ["Na", "4g", 0, 0.3248, 0], ["Mn", "4h", 0, 0.1662, 0.5], ["Pu", "2d", 0, 0.5, 0.5], ["O", "4i", 0.249, 0, 0.7155], ["O", "8j", 0.234, 0.338, 0.7156]], "relaxed_in": "r²SCAN+U (U = 1.7 eV on Mn)", "before_relaxation": {"source": "a calculated one from the Alexandria database", "space_group": "C2/m", "cell": {"a": 5.643, "b": 9.788, "c": 5.837, "beta": 108.64}, "sites": [["Na", "2a", 0, 0, 0], ["Na", "4g", 0, 0.3259, 0], ["Mn", "4h", 0, 0.1665, 0.5], ["Pu", "2d", 0, 0.5, 0.5], ["O", "4i", 0.2479, 0, 0.7123], ["O", "8j", 0.233, 0.3379, 0.7136]]}}, "notes_on_the_results": {"notes": ["Through its 6 O, each Na shares edges with 6 Na, 4 Mn and 2 Pu, and corners with 4 Mn and 2 Pu. Through its 6 O, Mn shares edges with 6 Na, 3 Mn and 3 Pu, and corners with 6 Na. Through its 6 O, Pu shares edges with 6 Na and 6 Mn, and corners with 6 Na.", "Occupations of the d shells' natural orbitals, out of 1 for each spin, with U = 1.7 eV on Mn: Mn, majority 0.99 × 4, 0.98 and minority 0.10 × 2, 0.03 × 3."]}, "run_times": {"relaxation_and_ground_state": ["The learned potential PET-OMat, first guess at the structure, which DFT may not use (12 atoms): 13 s on 4 vCPUs (AMD EPYC).", "r²SCAN+U single point, 9 runs (12 atoms, spin-polarised): from 69 s (96 k-points, light settings) to 1.9 min (100 k-points, light settings) on 4 vCPUs (Intel Xeon), summing to 13 min.", "r²SCAN+U single point, 33 runs (spin-polarised): from 12 s (24 atoms, 48 k-points, light settings) to 14 min (24 atoms, 144 k-points) on 16 vCPUs, summing to 70 min.", "r²SCAN+U search for the lowest filling of the orbitals (12 atoms, 3×3×3 k-mesh, spin-polarised, light settings): 5.8 min on 4 vCPUs (Intel Xeon).", "r²SCAN+U relaxation, 4 runs (spin-polarised): from 1.9 min (12 atoms, 135 k-points, 7 steps) to 6.6 min (24 atoms, 60 k-points, 8 steps) on 16 vCPUs (Intel Xeon), summing to 17 min.", "r²SCAN+U single point with band energies, 2 runs (24 atoms, 144 k-points, spin-polarised): 8.2 min (bands at 227 k-points) and 10 min (bands at 53 k-points) on 32 vCPUs (Intel Xeon).", "r²SCAN+U single point with band energies (24 atoms, 48 k-points, bands at 14 k-points, spin-polarised): 4.5 min on 16 vCPUs (Intel Xeon).", "r²SCAN+U+SOC single point with band energies (24 atoms, 48 k-points, bands at 14 k-points): 14 min on 16 vCPUs (Intel Xeon).", "Together these used 39 vCPU-hours."]}}